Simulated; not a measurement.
{"formula": "CrPTeS3", "space_group": "C2/m", "property": "one free layer's structure and bands, and the energy to peel it off the crystal", "method": {"name": "r²SCAN+rVV10, with HSE06 for the gap that is marked so", "program": "dft", "known_error": "Layers with moments or a Hubbard U are all but untested against measurement, and in our tests of r²SCAN+rVV10 on others its exfoliation energies lay within the wide scatter of measurements for three crystals and 35% under the one measurement for a fourth, the gaps of 11 monolayers were on average a fifth narrower than tunnelling spectra give on a substrate (which itself narrows them), and the ionisation energies of three dichalcogenides were within 0.15 eV of the usual values on a substrate, so that with the narrow gaps their affinities came out 0.4 to 0.6 eV too large, while wide-gap BN's ionisation energy was 1.5 eV too small. Those tests were all without HSE06."}, "notes": ["The gap is called direct or indirect in the zone of the layer's magnetic cell.", "Here k is in the reciprocal vectors of the layer's cell.", "The layer's other figures leave out spin–orbit coupling.", "The free layer keeps the order of spins that it has within the crystal, and no other was tried.", "The shortest contact between the crystal's layers is Te–S.", "The layer was relaxed with about 14 Å of vacuum between its images, keeping its symmetry, and wasn't tested for distortions or unstable vibrations. Its cell is converged to about 0.3% by its stress, with any steps made between relaxations in fixed cells.", "The space group and the ground state are the bulk crystal's, as are the sizes of the errors in the later notes, though their warnings about the method hold for the layer too.", "The remaining notes are on the crystal's structure and ground state.", "Without a U, the gap in r²SCAN+rVV10 of a compound with moments on an open d shell can be several times too narrow.", "r²SCAN+rVV10 can choose the wrong magnetic order, or give one to a crystal that really has none."], "caution": "Some of these results are doubtful; see the notes after them.", "values": {"exfoliation_energy_meV_per_Å2": 15.8, "exfoliation_energy_meV_per_atom": 59, "layer_band_gap_eV": 1.52, "layer_gap_is_direct": null, "layer_least_direct_gap_eV": 1.54, "layer_least_direct_gap_at": "Γ", "layer_band_gap_hse06_eV": 2.14, "layer_band_gap_with_spin_orbit_eV": 1.49, "layer_ionisation_energy_eV": 6.23, "layer_electron_affinity_eV": 4.71, "layer_magnetic_order": "antiferromagnetic", "layer_thickness_between_outermost_nuclei_Å": 3.63, "layer_strain_when_freed_percent": {"least": -1.0, "greatest": 0.2}, "layer_spacing_in_the_crystal_Å": 6.24, "shortest_contact_between_layers_Å": 3.74}, "structure": {"free_layer": {"layer_group_in_its_standard_setting": "c2/m11", "cell": {"a": 6.993, "b": 12.744, "gamma": 95.0}, "columns": ["element", "x", "y", "height_Å", "moment_within_its_sphere_μB"], "atoms": [["Cr", 0.3841, 0.615, -0.001, -2.72], ["Cr", 0.8841, 0.115, -0.001, 2.72], ["Cr", 0.1154, 0.8846, 0.001, -2.72], ["Cr", 0.6154, 0.3846, 0.001, 2.72], ["P", 0.2879, 0.0957, -1.004, 0.01], ["P", 0.7878, 0.5957, -1.004, -0.01], ["P", 0.2117, 0.4038, 1.004, 0.01], ["P", 0.7117, 0.9038, 1.004, -0.01], ["Te", 0.1, 0.7, -1.424, 0.07], ["Te", 0.6, 0.2, -1.424, -0.07], ["Te", 0.3995, 0.7995, 1.424, 0.07], ["Te", 0.8995, 0.2995, 1.424, -0.07], ["S", 0.0838, 0.1795, -1.813, 0.0], ["S", 0.5838, 0.6795, -1.813, 0.0], ["S", 0.3124, 0.9517, -1.808, 0.01], ["S", 0.8124, 0.4517, -1.808, -0.01], ["S", 0.3141, 0.4378, -0.921, 0.01], ["S", 0.8141, 0.9378, -0.921, -0.01], ["S", 0.1854, 0.0617, 0.921, 0.01], ["S", 0.6854, 0.5617, 0.921, -0.01], ["S", 0.1871, 0.5479, 1.808, 0.01], ["S", 0.6871, 0.0479, 1.808, -0.01], ["S", 0.4158, 0.32, 1.813, 0.0], ["S", 0.9158, 0.82, 1.813, 0.0]], "relaxed_in": "r²SCAN+rVV10"}, "bulk_crystal": {"cell": {"a": 11.77, "b": 7.607, "c": 6.243, "beta": 90.88}, "sites": [["Cr", "4g", 0, 0.2287, 0], ["P", "4i", 0.1939, 0, 0.1565], ["Te", "4i", 0.4033, 0, 0.222], ["S", "4i", 0.1222, 0, 0.8485], ["S", "8j", 0.1356, 0.2253, 0.2884]], "relaxed_in": "r²SCAN+rVV10", "starting_structure": "a calculated one from the Open Quantum Materials Database"}}, "ground_state": {"method": "r²SCAN+rVV10", "program": "dft", "energy_above_hull_meV_per_atom": 70, "magnetic_order": "antiferromagnetic"}, "notes_on_the_results": {"notes": ["The layer's gap comes out indirect, with its valence top at a point near k = (0.13, 0.03) and its conduction bottom at Γ, but by under 0.1 eV, too little for the method to settle.", "In HSE06, by the DFT code, at the same positions and without spin–orbit coupling, the layer's gap is 2.14 eV. The crystal's gap in HSE06 is 1.57 eV.", "In the DFT code's r²SCAN+rVV10, the layer's gap is 1.49 eV with spin–orbit coupling and 1.52 eV without. The run with the coupling was started with the spins along the layer's normal.", "The cell given is the layer's magnetic one, with 2 times the area of its chemical cell."]}, "run_times": {"this_property": ["r²SCAN+rVV10 single point, 12 runs (24 atoms, spin-polarised): from 19 s to 29 s (both of those: 40 k-points) on 16 vCPUs (AMD EPYC), summing to 4.6 min.", "r²SCAN+rVV10 relaxation in a fixed cell, 5 runs (24 atoms, 8 k-points, spin-polarised, cell with vacuum): from 27 s (5 steps) to 34 s (7 steps) on 16 vCPUs (AMD EPYC), summing to 2.5 min.", "r²SCAN+rVV10 single point with band energies, 7 runs (24 atoms, spin-polarised, cell with vacuum): from 22 s (6 k-points, bands at 13 k-points) to 86 s (8 k-points, bands at 44 k-points) on 16 vCPUs (AMD EPYC), summing to 6.5 min.", "HSE06 single point with band energies, 2 runs (24 atoms, bands at 4 k-points, spin-polarised): 46 s (18 k-points) and 55 s (4 k-points, cell with vacuum) on 32 vCPUs (AMD EPYC).", "PBEsol+U single point (24 atoms, 4 k-points, spin-polarised): 10 s on 4 vCPUs (AMD EPYC).", "HSE06 single point (24 atoms, 18 k-points, spin-polarised): 2.0 min on 32 vCPUs (Intel Xeon).", "r²SCAN+rVV10+SOC single point with band energies (24 atoms, 6 k-points, bands at 13 k-points, cell with vacuum): 68 s on 16 vCPUs (AMD EPYC).", "Together these used 5.9 vCPU-hours."]}}